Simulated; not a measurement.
{"formula": "SiC", "space_group": "P6_3mc", "property": "a dopant's or impurity's charge states, levels and formation energy", "of": {"defect": "Pd on C's site", "site": ["C", "2b", "1/3", "2/3", 0.4381]}, "series": ["Guests on C's site in SiC (P6_3mc)", "Pd on C's site in different crystals"], "results": {"r²SCAN": {"method": {"name": "r²SCAN supercell at one k-point, searched from several starting structures in PBEsol, corrected for its size, and set against HSE06's band edges, with the energies of the states that are stable or nearly so from a larger supercell of 184 atoms", "program": "VASP 6.6.1 for the supercells and the alignment of the band edges, and our DFT code for the host's permittivities, gap in HSE06 and competing phases, with our own scripts for the search, the relaxations and the size correction", "known_error": "As it's run here, against 33 measured levels of 4d and 5d metals on a site (21 in Si or Ge), this method was 0.18 eV off on average, or 14% of the gap (35% at worst), and mostly too high, where guessing mid-gap is 26% off. Any that it didn't find in the gap (5) count as at its edge. That passed our mark. The tests of the method as it's run here weren't blind: the calculation, and our rules for which values count, were refined after results on those cases had been seen, though nothing was fitted to them. Formation energies were checked only for 8 interstitial 3d metals in Si, and were 0.43 eV (16%) from measured ones on average, and mostly too low.", "formation_energies": "They are VASP's, all lowered by 0.07 eV, which is our DFT code's difference from it on single points at a charge of +2, each with its own elements. That is because VASP's PAW files here are lighter."}, "values": {"host_band_gap_in_HSE06_eV": 3.14, "stable_charges": [2, 1, 0], "transition_levels": [{"charges": "+2/+1", "above_valence_band_eV": 1.75, "below_conduction_band_eV": 1.38}, {"charges": "+1/0", "above_valence_band_eV": 2.23, "below_conduction_band_eV": 0.91}], "formation_energy_with_fermi_level_at_valence_band_top_eV": {"+2": 2.03, "+1": 3.78, "0": 6.02, "-1": 9.16, "-2": 12.68}, "formation_energy_with_fermi_level_in_mid_gap_eV": 5.17, "growth_for_these_energies": {"favours_the_defect": "most", "chemical_potentials_from_elements_at_0_K_eV": {"Pd": -1.02, "C": -0.59}, "in_equilibrium_with": ["elemental Si", "solid Pd₂Si from the Materials Project"]}, "unpaired_electrons": {"+2": 0, "+1": 1, "0": 0}}, "bader_charges": {"method": "Bader's partition of r²SCAN's density in our DFT code, on VASP's structures and spins, in units of e. They are usually much smaller than formal charges.", "by_the_cell's_charge": {"+2": {"guest": -1.46, "atom_that_it_replaces": -2.89, "nearest_neighbours": [{"element": "Si", "count": 4, "mean_charge": 2.76, "in_the_perfect_crystal": 2.89}]}, "+1": {"guest": -1.4, "atom_that_it_replaces": -2.89, "nearest_neighbours": [{"element": "Si", "count": 4, "mean_charge": 2.63, "in_the_perfect_crystal": 2.89}]}, "0": {"guest": -1.4, "atom_that_it_replaces": -2.89, "nearest_neighbours": [{"element": "Si", "count": 4, "mean_charge": 2.49, "in_the_perfect_crystal": 2.89}, {"element": "C", "count": 1, "mean_charge": -2.86, "in_the_perfect_crystal": -2.89}]}}}, "second_code": {"method": "Our DFT code repeated the stable states in r²SCAN as single points on VASP's structures and spins, with its own PAW files and its own energies of the elements. It then searched each for a lower electronic state, with the spin free and the atoms held. The structures, the band edges, any change in a larger supercell and any hydrogen-like estimate are taken from the first calculation, so those aren't checked.", "levels_above_valence_band": {"(+2/+1)": {"VASP_eV": 1.75, "dft_eV": 1.77, "difference_as_percent_of_the_gap": 0.5}, "(+1/0)": {"VASP_eV": 2.23, "dft_eV": 2.24, "difference_as_percent_of_the_gap": 0.1}}, "formation_energy_from_the_elements_in_mid_gap": {"VASP_eV": 4.8, "dft_eV": 4.73, "difference_as_percent": -1.5}, "search_by_charge": {"+2": "It found no state more than 0.05 eV lower.", "+1": "It found no state more than 0.05 eV lower.", "0": "It found no state more than 0.05 eV lower."}}, "g0w0": {"method": "Our DFT code ran G₀W₀ from r²SCAN, without spin–orbit coupling, on the host's own cell, with a k-mesh of 6×6×2, and on the defect's closed shells, with the supercell's 96 sites and one k-point. A closed shell's quasiparticle gives the level with the atoms held, and our own code corrects that for the cell's size, taking its charge as a point. VASP's energy of the relaxation that follows is added where an electron leaves, and subtracted where one arrives. A level that takes several electrons at once is the mean of its steps. These levels weren't converged in the cell's size or checked against measurements, and a d or f level can depend strongly on the functional from which G₀W₀ starts.", "host's_gap_eV": 3.47, "levels": {"(+2/+1)": {"r²SCAN's_level_as_percent_of_HSE06's_gap": 56, "G₀W₀'s_level_above_its_valence_band_eV": 1.77, "as_percent_of_its_gap": 51, "steps": [{"from_charge": 2, "to_charge": 1, "G₀W₀'s_level_with_the_atoms_held_eV": 2.16, "r²SCAN's_relaxation_energy_eV": 0.43, "change_in_a_larger_supercell_eV": 0.05}]}, "(+1/0)": {"r²SCAN's_level_as_percent_of_HSE06's_gap": 71, "G₀W₀'s_level_above_its_valence_band_eV": 2.26, "as_percent_of_its_gap": 65, "steps": [{"from_charge": 0, "to_charge": 1, "G₀W₀'s_level_with_the_atoms_held_eV": 1.81, "r²SCAN's_relaxation_energy_eV": 0.4, "change_in_a_larger_supercell_eV": 0.05}]}}}}, "HSE06": {"method": {"name": "HSE06 supercell at one k-point, with the atoms relaxed from where r²SCAN left them after a search in PBEsol, and corrected for its size, with r²SCAN's changes of energy in a larger supercell of 184 atoms", "program": "Our DFT code, after the semilocal runs in VASP 6.6.1, with our own scripts for the search, the relaxations and the size correction", "known_error": "As it's run here, against 33 measured levels of 4d and 5d metals on a site (21 in Si or Ge), this method was 0.12 eV off on average, or 10% of the gap (32% at worst), and mostly too high, where guessing mid-gap is 26% off. Any that it didn't find in the gap (6) count as at its edge. That passed our mark. The tests of the method as it's run here weren't blind: the calculation, and our rules for which values count, were refined after results on those cases had been seen, though nothing was fitted to them."}, "values": {"host_band_gap_eV": 3.14, "stable_charges": [2, 1, 0, -1], "transition_levels": [{"charges": "+2/+1", "above_valence_band_eV": 1.66, "below_conduction_band_eV": 1.47}, {"charges": "+1/0", "above_valence_band_eV": 2.13, "below_conduction_band_eV": 1.01}, {"charges": "0/-1", "above_valence_band_eV": 3.04, "below_conduction_band_eV": 0.1}], "capture_of_a_carrier": {"charge_before": 1, "captures": "hole", "zero_phonon_line_eV": 1.66, "relaxation_energy_eV": 0.53, "mean_phonon_energy_meV": 66, "huang_rhys_factor": null, "classical_barrier_to_nonradiative_capture_eV": 0.6, "emission_peak_if_radiative_eV": 1.13, "emission_width_at_300_K_eV": 0.48}}}, "DD-RSH-CAM": {"method": {"name": "DD-RSH-CAM supercell at one k-point, with the atoms relaxed from where r²SCAN left them after a search in PBEsol, and corrected for its size, with r²SCAN's changes of energy in a larger supercell of 184 atoms", "program": "Our DFT code, after the semilocal runs in VASP 6.6.1, with our own scripts for the search, the relaxations and the size correction", "known_error": "As it's run here, against 31 measured levels of 4d and 5d metals on a site (21 in Si or Ge), this method was 0.17 eV off on average, or 13% of the gap (32% at worst), and mostly too high, where guessing mid-gap is 25% off. Any that it didn't find in the gap (6) count as at its edge. That passed our mark. It gave no value for 2 more. The tests of the method as it's run here weren't blind: the calculation, and our rules for which values count, were refined after results on those cases had been seen, though nothing was fitted to them."}, "values": {"host_band_gap_eV": 3.34, "stable_charges": [2, 1, 0, -1], "transition_levels": [{"charges": "+2/+1", "above_valence_band_eV": 1.84, "below_conduction_band_eV": 1.5}, {"charges": "+1/0", "above_valence_band_eV": 2.27, "below_conduction_band_eV": 1.07}, {"charges": "0/-1", "above_valence_band_eV": 3.16, "below_conduction_band_eV": 0.18}], "capture_of_a_carrier": {"charge_before": 1, "captures": "hole", "zero_phonon_line_eV": 1.84, "relaxation_energy_eV": 0.51, "mean_phonon_energy_meV": 63, "huang_rhys_factor": null, "classical_barrier_to_nonradiative_capture_eV": 0.86, "emission_peak_if_radiative_eV": 1.32, "emission_width_at_300_K_eV": 0.46}}}}, "formation_energy_from_the_elements_in_mid_gap": {"about": "The guest comes from its element at 0 K, and any atom that it replaces returns to its own, so no compound limits their chemical potentials. The Fermi level is in the middle of HSE06's gap, and each method has its own lowest charge there. The elements have r²SCAN's structures and magnetic orders in each method, but for weak moments and moves worth under 0.05 eV, and any change that r²SCAN found in a larger supercell is added in each. Unless it's noted otherwise, the r²SCAN and rev-vdW-DF2 values are VASP's, shifted by our DFT code's difference from it on single points in r²SCAN. The HSE06 value comes from the same code and supercells as its levels, with no dispersion forces. The rev-vdW-DF2 value comes from single points in VASP on r²SCAN's structures and spins, at each charge within 0.5 eV of the lowest in r²SCAN. HSE06's and rev-vdW-DF2's formation energies haven't been checked against measurements. HSE06's value rests on elemental Pd, and a hybrid is poorly suited to a metal with partly filled d bands.", "r²SCAN": {"program": "VASP, shifted towards our DFT code", "charge": 2, "energy_eV": 4.73}, "HSE06": {"program": "our DFT code", "charge": 2, "energy_eV": 4.73, "by_charge_with_fermi_level_at_valence_band_top_eV": {"+2": 1.59, "+1": 3.26, "0": 5.39, "−1": 8.43}}, "rev-vdW-DF2": {"program": "VASP, shifted towards our DFT code", "charge": 2, "energy_eV": 4.72}, "agreement": {"on_the_sign": "they agree", "spread_eV": 0.01, "spread_as_percent_of_the_mean_size": 0}}, "explaining_quantities": {"about": "These are for the first supercell, and the charges that came out stable, except those whose energy is only an estimate. Each functional relaxes from the last one's structure, and stops once it's predicted to gain under 8 meV more (16 in r²SCAN, after its first step), so distances may be a few hundredths of an Å off its own minimum, or still the last one's. One k-point can split bonds that should be equal, by as much as 6% for a soft centre in a narrow gap, and so a splitting of that size doesn't show a real distortion. A guest's move off its site may be false too. Orbitals are Kohn–Sham ones at the supercell's one k-point, which misses the band edges, and count from that functional's own valence-band top with no correction for the cell's charge, so they aren't transition levels. The nearest atoms needn't all be bonded.", "host_band_edges_on_r²SCAN's_structure_with_the_mean_potentials_aligned": {"r²SCAN": {"valence_band_top_eV": 0.0, "conduction_band_bottom_eV": 2.61}, "HSE06": {"valence_band_top_eV": -0.48, "conduction_band_bottom_eV": 2.66}}, "host_static_permittivity_in_r²SCAN_principal_values": [9.8, 9.8, 10.4], "r²SCAN": {"moments_and_shares": "within VASP's atomic spheres", "nearest_atoms_of_the_replaced_atom_Å": {"Si": [1.88, 1.88, 1.88, 1.89]}, "by_charge": {"+2": {"no_atom_moved_in_this_functional": true, "nearest_atoms_Å": {"Si": [2.22, 2.22, 2.23, 2.24]}, "guest_off_its_site_Å": 0.03, "largest_move_of_a_host_atom_Å": 0.36, "the_cell's_moment_μB": 0, "highest_filled_orbital": {"eV": -0.31, "percent_on_the_guest": 1}, "lowest_empty_orbital": {"eV": 2.01, "percent_on_the_guest": 31}}, "+1": {"nearest_atoms_Å": {"Si": [2.25, 2.25, 2.25, 2.27], "C": [2.8, 2.81]}, "guest_off_its_site_Å": 0.41, "largest_move_of_a_host_atom_Å": 0.79, "the_cell's_moment_μB": 1, "moment_on_the_guest_μB": 0.04, "highest_filled_orbital": {"eV": 1.19, "percent_on_the_guest": 9}, "lowest_empty_orbital": {"eV": 2.13, "percent_on_the_guest": 20}}, "0": {"nearest_atoms_Å": {"Si": [2.25, 2.26, 2.26, 2.3], "C": [2.72, 2.75]}, "guest_off_its_site_Å": 0.47, "largest_move_of_a_host_atom_Å": 0.88, "the_cell's_moment_μB": 0, "highest_filled_orbital": {"eV": 1.51, "percent_on_the_guest": 8}, "lowest_empty_orbital": {"eV": 2.59, "percent_on_the_guest": 32}}}}, "HSE06": {"moments_and_shares": "Hirshfeld's and Voronoi's, in our DFT code", "nearest_atoms_of_the_replaced_atom_Å": {"Si": [1.88, 1.88, 1.88, 1.89]}, "by_charge": {"+2": {"no_atom_moved_in_this_functional": true, "nearest_atoms_Å": {"Si": [2.22, 2.22, 2.23, 2.24]}, "guest_off_its_site_Å": 0.03, "largest_move_of_a_host_atom_Å": 0.36, "the_cell's_moment_μB": 0, "highest_filled_orbital": {"eV": -0.32, "percent_on_the_guest": 4}, "lowest_empty_orbital": {"eV": 2.54, "percent_on_the_guest": 13}}, "+1": {"nearest_atoms_Å": {"Si": [2.25, 2.25, 2.25, 2.25], "C": [2.79, 2.79]}, "guest_off_its_site_Å": 0.43, "largest_move_of_a_host_atom_Å": 0.8, "the_cell's_moment_μB": 1, "moment_on_the_guest_μB": 0.04, "highest_filled_orbital": {"eV": 1.45, "percent_on_the_guest": 4}, "lowest_empty_orbital": {"eV": 2.66, "percent_on_the_guest": 7}}, "0": {"nearest_atoms_Å": {"Si": [2.25, 2.26, 2.27, 2.27], "C": [2.7, 2.73, 2.81]}, "guest_off_its_site_Å": 0.5, "largest_move_of_a_host_atom_Å": 0.89, "the_cell's_moment_μB": 0, "highest_filled_orbital": {"eV": 1.72, "percent_on_the_guest": 3}, "lowest_empty_orbital": {"eV": 3.15, "percent_on_the_guest": 13}}, "-1": {"nearest_atoms_Å": {"Si": [2.25, 2.25, 2.26, 2.26], "C": [2.73, 2.74]}, "guest_off_its_site_Å": 0.47, "largest_move_of_a_host_atom_Å": 0.84, "the_cell's_moment_μB": 1, "moment_on_the_guest_μB": 0.17, "highest_filled_orbital": {"eV": 2.56, "percent_on_the_guest": 15}, "lowest_empty_orbital": {"eV": 3.21, "percent_on_the_guest": 12}}}}, "DD-RSH-CAM": {"moments_and_shares": "Hirshfeld's and Voronoi's, in our DFT code", "nearest_atoms_of_the_replaced_atom_Å": {"Si": [1.88, 1.88, 1.88, 1.89]}, "by_charge": {"+2": {"no_atom_moved_in_this_functional": true, "nearest_atoms_Å": {"Si": [2.22, 2.22, 2.23, 2.24]}, "guest_off_its_site_Å": 0.03, "largest_move_of_a_host_atom_Å": 0.36, "the_cell's_moment_μB": 0, "highest_filled_orbital": {"eV": -0.31, "percent_on_the_guest": 10}, "lowest_empty_orbital": {"eV": 2.82, "percent_on_the_guest": 12}}, "+1": {"nearest_atoms_Å": {"Si": [2.24, 2.25, 2.25, 2.25], "C": [2.79, 2.8]}, "guest_off_its_site_Å": 0.43, "largest_move_of_a_host_atom_Å": 0.78, "the_cell's_moment_μB": 1, "moment_on_the_guest_μB": 0.04, "highest_filled_orbital": {"eV": 1.52, "percent_on_the_guest": 4}, "lowest_empty_orbital": {"eV": 2.95, "percent_on_the_guest": 7}}, "0": {"nearest_atoms_Å": {"Si": [2.25, 2.25, 2.26, 2.28], "C": [2.72, 2.74]}, "guest_off_its_site_Å": 0.49, "largest_move_of_a_host_atom_Å": 0.88, "the_cell's_moment_μB": 0, "highest_filled_orbital": {"eV": 1.73, "percent_on_the_guest": 3}, "lowest_empty_orbital": {"eV": 3.41, "percent_on_the_guest": 12}}, "-1": {"nearest_atoms_Å": {"Si": [2.25, 2.25, 2.25, 2.26], "C": [2.74, 2.75]}, "guest_off_its_site_Å": 0.46, "largest_move_of_a_host_atom_Å": 0.83, "the_cell's_moment_μB": 1, "moment_on_the_guest_μB": 0.16, "highest_filled_orbital": {"eV": 2.55, "percent_on_the_guest": 14}, "lowest_empty_orbital": {"eV": 3.46, "percent_on_the_guest": 11}}}}}, "structure": {"host": {"relaxed_in": "r²SCAN", "relaxed_by": "our DFT code", "cell": {"a": 3.078, "c": 10.077}, "sites": [["Si", "2a", 0, 0, 0], ["Si", "2b", "1/3", "2/3", 0.2501], ["C", "2a", 0, 0, 0.1874], ["C", "2b", "1/3", "2/3", 0.4381]], "starting_structure": "a calculated one from the Alexandria database"}, "defect_in_r²SCAN": {"supercell_vectors_Å": [[0.0, 0.0, 10.077], [9.233, 5.331, 0.0], [0.0, 10.662, 0.0]], "the_16_nearest_atoms_from_the_guest_by_charge_Å": {"+2": [["Si", 0.02, -2.1, 0.72], ["Si", -1.81, 1.08, 0.72], ["Si", 1.82, 1.06, 0.71], ["Si", 0.02, 0.02, -2.24], ["C", 0.02, -1.78, 2.54], ["C", -1.55, -2.69, -0.03], ["C", -1.54, 0.92, 2.54], ["C", -3.11, 0.01, -0.03], ["C", 1.57, 0.92, 2.53], ["C", 1.58, -2.69, -0.03], ["C", -1.54, 2.73, -0.03], ["C", 3.14, 0.01, -0.03], ["C", 1.58, 2.72, -0.03], ["C", 0.02, -1.79, -2.59], ["C", -1.55, 0.92, -2.59], ["C", 1.59, 0.92, -2.59]], "+1": [["Si", 1.68, 1.38, 0.57], ["Si", -1.68, 1.38, 0.57], ["Si", 0.0, 0.42, -2.21], ["Si", 0.0, -2.12, 0.8], ["C", 1.59, -2.3, -0.13], ["C", -1.59, -2.31, -0.13], ["C", 0.0, -1.4, 2.5], ["C", 0.0, -1.4, -2.66], ["C", 3.11, 0.4, -0.11], ["C", -3.11, 0.4, -0.11], ["C", 1.55, 1.29, 2.43], ["C", -1.55, 1.29, 2.43], ["C", -1.56, 1.3, -2.67], ["C", 1.56, 1.3, -2.67], ["Si", 1.54, -2.28, -2.02], ["Si", -1.54, -2.28, -2.02]], "0": [["Si", -0.01, 0.49, -2.19], ["Si", 1.65, 1.43, 0.55], ["Si", -1.67, 1.42, 0.55], ["Si", -0.01, -2.14, 0.83], ["C", 1.58, -2.21, -0.16], ["C", -1.61, -2.22, -0.15], ["C", -0.01, -1.31, 2.52], ["C", -0.01, -1.33, -2.68], ["C", 3.11, 0.47, -0.12], ["C", -3.12, 0.47, -0.12], ["C", 1.54, 1.36, 2.42], ["C", -1.56, 1.36, 2.42], ["Si", 1.53, -2.21, -2.03], ["Si", -1.55, -2.21, -2.02], ["Si", 3.08, -1.31, 0.51], ["C", 1.56, 1.37, -2.68]]}}}, "notes": {"on all the methods": ["Charges from +2 to −4 were calculated, in a supercell of 96 atoms whose images lie 10.1 Å apart. There, at one mean-value k-point, away from Γ, VASP relaxed 113 defect structures with PBEsol, and then, with r²SCAN, the best at each charge that the defect held. A relaxation stops, often at its first step in the second functional, once it is predicted to gain under 4 meV more in the first or 8 meV in the second (16 after its first step), and that gain is counted. One that runs out of steps may have up to 50 meV left. The size correction (after Kumagai and Oba) uses a static permittivity of 9.8 to 10.4 by axis. Of the structures in PBEsol, 44 began from random distortions on the reported site, at charges of +2, +1, 0, −1 and −2. Where PBEsol left other forms near the best there, the lowest few were relaxed in r²SCAN too. Last, three in PBEsol began from the best structure of a nearby charge. That stage found no clearly lower state that is counted. Each of two sites of C had its own search through the charges. The numbers here are for the site C2, on which the defect costs least in r²SCAN, to within 0.05 eV, at a charge of 0.", "The levels on the other site are only for information, and are from r²SCAN's energies in the first supercell, counted from HSE06's valence-band top. On C1 it costs 0.44 eV less in mid-gap, and has (+2/+1) at 2.05 eV; (+1/0) at 2.30 eV.", "Only the nearest neighbours are listed, so longer bonds may be left out.", "An element's sites are numbered in the order in which the structure lists them.", "Every value leaves out spin–orbit coupling, which in r²SCAN hardly changes the host's gap.", "The host was relaxed with its symmetry kept. On a coarser k-mesh that both codes took, VASP's gap with the supercell's PAW files differs from our DFT code's in HSE06 by +0.004 eV (+0.1%), and in DD-RSH-CAM by +0.027 eV (+0.8%).", "DD-RSH-CAM's share of exact exchange comes from the electronic permittivity in r²SCAN, and wasn't made self-consistent. Fitted to the screening in the random-phase approximation on r²SCAN's bands, its inverse range is 1.45 Å⁻¹.", "The search can still miss a lower structure. In 91 settled defects of a random sample, twelve further random starting structures at each charge that they held lowered the least energy at some Fermi level by over 0.1 eV in 11, in r²SCAN's first supercell. The median of those falls was 0.4 eV (17% of the gap), and the largest 1.9 eV. Counting unstable charges too, 27 of 424 states fell by over 0.1 eV. This record's values include no such further random structures.", "To scale any error here, 0.1 eV is 3.2% of this crystal's gap in HSE06. The tests and other runs of ours that the methods' notes cite mostly used earlier builds of the programs."], "on r²SCAN": ["Aligned by the mean electrostatic potential, HSE06's valence-band top lies 0.48 eV below r²SCAN's, and its conduction-band bottom 0.05 eV above r²SCAN's, whose gap is 2.61 eV with the supercell's settings. Unless it is said below, a deep level stays put while those edges move, so its depth changes by that edge's shift.", "With r²SCAN, VASP also relaxed the states that are stable or nearly so in a larger supercell, of 184 atoms whose images lie 13.0 Å apart, and corrected them likewise. That changed their energies by −0.11 eV at +2, −0.06 eV at +1, −0.01 eV at 0 and +0.06 eV at −1. The results include those changes, while the structures and the relaxation that follows a capture are the first cell's. Any other charge takes the change of the nearest one that was repeated. Counting from the valence-band top, the first cell alone gave (+2/+1) at 1.70 eV; (+1/0) at 2.18 eV; (0/−1) at 3.07 eV. A still larger cell might move the formation energy by up to as much again, either way.", "No negative state was found to be stable in the gap (though the crossing (0/−1) lies only 0.01 eV inside the conduction band).", "At a charge of 0, it has 4 Si at 2.25 to 2.30 Å and 1 C at 2.72 Å, where C had 4 Si at 1.89 Å, and lies 0.5 Å off the site, and one Si atom has moved 0.9 Å away from the defect's site. At a charge of +1, with one unpaired electron and 40% of the atoms' spin on one Si, it has 4 Si at 2.25 Å, where C had 4 Si at 1.89 Å, and lies 0.4 Å off the site, and one Si atom has moved 0.8 Å away from the defect's site. At a charge of +2, it has 4 Si at 2.23 Å, where C had 4 Si at 1.89 Å.", "Of that relaxation, 0.05 eV is the correction for the cell's size, mostly for the ions' polarisation beyond it. The motion and its forces are only those within the cell. By the forces that set off that motion, the phonons' mean energy is 60 meV. That makes the band 0.46 eV wide at half its height in the cold, and 0.51 eV at 300 K. The two states' parabolas cross 0.50 eV up, which is the classical barrier to capture without light. Any error in HSE06's gap passes into these energies. Stiff modes rule the phonons' mean energy, and far softer ones the atoms' motion, so that Huang–Rhys factor can't be trusted. This isn't the light of a transition within Pd's own d or f shells, which wasn't calculated. In our tests of an earlier version of this method in GaN, emission peaks were 0.15 to 0.9 eV too low, or 4 to 26% of its gap.", "Where Pd has a partly filled d or f shell, its levels are less sure, since r²SCAN misplaces such a shell.", "With the Fermi level at the valence-band top, the formation energy is 16.97 eV at a charge of −3 and 21.54 eV at −4. By these runs those charges are never stable, and in a larger cell the defect may not keep them.", "The supercell's shape and volume were held, and the strain around this Pd reaches its images, so the formation energies may be too high or too low.", "HSE06 often makes so wide a gap too narrow, by a few tenths of an eV or, in the widest, by over 2 eV, so levels may lie further from one edge or both than is given, and one just inside the true gap may be missed. The edges' error also passes into the formation energies of charged states, and of those with a shallow or localised carrier.", "The chemical potentials rest on energies at 0 K in r²SCAN, by our DFT code, of the elements, the host and any competing phases, each relaxed within its symmetry and searched for lower magnetic states in small cells. Those phases were picked from lists of known and predicted crystals by earlier calculations and learned potentials' estimates, so one may have been missed. Unmeasured cells that seem to be only the host with a little of the guest weren't counted."], "on HSE06": ["Our DFT code then relaxed the perfect cell and eight of the defect's structures in HSE06, on the same lattice. The perfect cell's atoms hardly moved. The valence-band top and the gap of 3.14 eV are HSE06's by our DFT code for the crystal's own cell, whose atoms were relaxed likewise, but on a k-mesh and with its symmetry kept. That hardly changed the gap.", "At each structure's end our DFT code searched for a lower electronic state, with the net spin free. The atoms were held in that search, so it can miss a state that is lower only once they have moved. For the states that count it found none more than 0.03 eV lower.", "With r²SCAN, VASP also relaxed the states that are stable or nearly so in a larger supercell, of 184 atoms whose images lie 13.0 Å apart, and corrected them likewise. That changed their energies by −0.11 eV at +2, −0.06 eV at +1, −0.01 eV at 0 and +0.06 eV at −1. HSE06 wasn't run in that cell, and its energies at those charges are given the same changes. Any other charge takes the change of the nearest one that was repeated.", "As the Fermi level rises through the gap, the defect's charge goes from +2 to +1, then 0, then −1. (+2/+1) lies 1.66 eV above the valence-band top and 1.47 eV below the conduction-band bottom. (+1/0) lies 2.13 eV above the valence-band top and 1.01 eV below the conduction-band bottom. (0/−1) lies 3.04 eV above the valence-band top and 0.10 eV below the conduction-band bottom.", "At a charge of −1, with one unpaired electron and 30% of the atoms' spin on one Pd and one Si, it has 4 Si at 2.25 Å and 2 C at 2.74 Å, where C had 4 Si at 1.89 Å, and lies 0.5 Å off the site, and one Si atom has moved 0.8 Å away from the defect's site. At a charge of 0, it has 4 Si at 2.26 Å and 2 C at 2.72 Å, where C had 4 Si at 1.89 Å, and lies 0.5 Å off the site, and one Si atom has moved 0.9 Å away from the defect's site. At a charge of +1, with one unpaired electron, it has 4 Si at 2.25 Å, where C had 4 Si at 1.89 Å, and lies 0.4 Å off the site, and one Si atom has moved 0.8 Å away from the defect's site. At a charge of +2, it has 4 Si at 2.23 Å, where C had 4 Si at 1.89 Å.", "The defect's own relaxation in HSE06 gained 0.00 eV at +2, 0.01 eV at +1, 0.01 eV at 0, 0.01 eV at −1, 0.01 eV at −2, 0.01 eV at −3 and 0.01 eV at −4.", "At a charge of +1 the defect can capture a hole from the valence-band top, which frees 1.66 eV. Of that relaxation, 0.05 eV is the correction for the cell's size, mostly for the ions' polarisation beyond it. The motion and its forces are only those within the cell. By the forces that set off that motion, the phonons' mean energy is 66 meV. That makes the band 0.44 eV wide at half its height in the cold, and 0.48 eV at 300 K. The two states' parabolas cross 0.60 eV up, which is the classical barrier to capture without light. Any error in HSE06's gap passes into these energies. Stiff modes rule the phonons' mean energy, and far softer ones the atoms' motion, so that Huang–Rhys factor can't be trusted. This isn't the light of a transition within Pd's own d or f shells, which wasn't calculated. This hybrid's light, as it's calculated here, wasn't checked against measurement.", "Where Pd has a partly filled d or f shell, its levels are less sure, since its starting structures and spins come from semilocal functionals, and a hybrid too can misplace such a shell.", "The level (0/−1) lies so near the conduction-band bottom that the charge −1 may not be stable. HSE06 often makes so wide a gap too narrow, by a few tenths of an eV or, in the widest, by over 2 eV, so levels may lie further from one edge or both than is given, and one just inside the true gap may be missed."], "on DD-RSH-CAM": ["Our DFT code then relaxed the perfect cell and eight of the defect's structures in DD-RSH-CAM, on the same lattice. The perfect cell's atoms hardly moved. The valence-band top and the gap of 3.34 eV are DD-RSH-CAM's by our DFT code for the crystal's own cell, whose atoms were relaxed likewise, but on a k-mesh and with its symmetry kept. That hardly changed the gap. DD-RSH-CAM's share of exact exchange falls from 100% at short range to 15% at long range, which is the inverse of the crystal's electronic permittivity, and is half way between at 0.3 Å.", "At each structure's end our DFT code searched for a lower electronic state, with the net spin free. The atoms were held in that search, so it can miss a state that is lower only once they have moved. For the states that count it found none more than 0.03 eV lower.", "With r²SCAN, VASP also relaxed the states that are stable or nearly so in a larger supercell, of 184 atoms whose images lie 13.0 Å apart, and corrected them likewise. That changed their energies by −0.11 eV at +2, −0.06 eV at +1, −0.01 eV at 0 and +0.06 eV at −1. DD-RSH-CAM wasn't run in that cell, and its energies at those charges are given the same changes. Any other charge takes the change of the nearest one that was repeated.", "As the Fermi level rises through the gap, the defect's charge goes from +2 to +1, then 0, then −1. (+2/+1) lies 1.84 eV above the valence-band top and 1.50 eV below the conduction-band bottom. (+1/0) lies 2.27 eV above the valence-band top and 1.07 eV below the conduction-band bottom. (0/−1) lies 3.16 eV above the valence-band top and 0.18 eV below the conduction-band bottom.", "That puts (+2/+1) 1.38 eV and (+1/0) 0.91 eV below HSE06's conduction-band bottom.", "At a charge of −1, with one unpaired electron, it has 4 Si at 2.25 Å and 1 C at 2.74 Å, where C had 4 Si at 1.89 Å, and lies 0.5 Å off the site, and one Si atom has moved 0.8 Å away from the defect's site. At a charge of 0, it has 4 Si at 2.25 to 2.28 Å and 2 C at 2.73 Å, where C had 4 Si at 1.89 Å, and lies 0.5 Å off the site, and one Si atom has moved 0.9 Å away from the defect's site. At a charge of +1, with one unpaired electron, it has 4 Si at 2.25 Å, where C had 4 Si at 1.89 Å, and lies 0.4 Å off the site, and one Si atom has moved 0.8 Å away from the defect's site. At a charge of +2, it has 4 Si at 2.23 Å, where C had 4 Si at 1.89 Å.", "The defect's own relaxation in DD-RSH-CAM gained 0.00 eV at +2, 0.01 eV at +1, 0.01 eV at 0, 0.01 eV at −1, 0.01 eV at −2, 0.01 eV at −3 and 0.01 eV at −4.", "At a charge of +1 the defect can capture a hole from the valence-band top, which frees 1.84 eV. The atoms then move, by 4.8 amu^½ Å in mass-weighted distance, and give 0.51 eV to phonons, so the emission peaks at 1.32 eV. Of that relaxation, 0.05 eV is the correction for the cell's size, mostly for the ions' polarisation beyond it. The motion and its forces are only those within the cell. By the forces that set off that motion, the phonons' mean energy is 63 meV. That makes the band 0.42 eV wide at half its height in the cold, and 0.46 eV at 300 K. The two states' parabolas cross 0.86 eV up, which is the classical barrier to capture without light. Any error in DD-RSH-CAM's gap passes into these energies. Stiff modes rule the phonons' mean energy, and far softer ones the atoms' motion, so that Huang–Rhys factor can't be trusted. This isn't the light of a transition within Pd's own d or f shells, which wasn't calculated. This hybrid's light, as it's calculated here, wasn't checked against measurement.", "Where Pd has a partly filled d or f shell, its levels are less sure, since its starting structures and spins come from semilocal functionals, and a hybrid too can misplace such a shell."]}, "run_times": ["HSE06 single point, with a search for lower states, in our DFT code (96 atoms): 147 s on 8 vCPUs (AMD EPYC).", "HSE06 relaxation, with a search for lower states, in our DFT code, 8 runs (96 atoms): 65 to 954 s each on 8 vCPUs (AMD EPYC, Intel Xeon).", "HSE06 band edges of the host in our DFT code, 2 runs (8 atoms): 6 to 9 s each on 16 vCPUs (AMD EPYC).", "HSE06 relaxation of the host's own cell in our DFT code (8 atoms): 11 s on 8 vCPUs (AMD EPYC).", "HSE06 relaxation, with a search for lower states, in our DFT code (96 atoms): 14 s on one H200.", "DD-RSH-CAM single point, with a search for lower states, in our DFT code (96 atoms): 237 s on 8 vCPUs (AMD EPYC).", "DD-RSH-CAM relaxation, with a search for lower states, in our DFT code, 8 runs (96 atoms): 75 to 851 s each on 8 vCPUs (AMD EPYC, Intel Xeon).", "DD-RSH-CAM band edges of the host in our DFT code, 2 runs (8 atoms): 7 to 9 s each on 16 vCPUs (AMD EPYC).", "DD-RSH-CAM relaxation of the host's own cell in our DFT code (8 atoms): 19 s on 8 vCPUs (AMD EPYC).", "DD-RSH-CAM relaxation, with a search for lower states, in our DFT code (96 atoms): 28 s on one H200.", "HSE06 single point, with a search for lower states, in our DFT code (96 atoms): 9 s on one H200.", "DD-RSH-CAM single point, with a search for lower states, in our DFT code (96 atoms): 11 s on one H200.", "HSE06 single point of a reference in our DFT code, 2 runs (1 to 4 atoms): 16 to 27 s each on 8 vCPUs (AMD EPYC).", "r²SCAN single point, with a search for lower states, in our DFT code, 4 runs (96 atoms): 39 to 88 s each on 8 vCPUs (AMD EPYC, Intel Xeon).", "r²SCAN single point of a reference in our DFT code, 2 runs (1 to 4 atoms): 3 to 4 s each on 8 vCPUs (AMD EPYC).", "G₀W₀ of the host in our DFT code (8 atoms): 7 s on 16 vCPUs (AMD EPYC).", "G₀W₀ of a doped supercell in our DFT code, 2 runs (96 atoms): 54 to 60 s each on 16 vCPUs (Intel Xeon)."]}